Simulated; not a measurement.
{"series": "Knocking Ru off bare Ru(10-10), from atom 56", "what_changes": "the kick's angle from the normal, at one azimuth", "about": "These values are gathered from the members' own records, and the series may have further members that aren't given here. A pair of members is compared in the methods that have both. The methods disagree on it if two put it in opposite orders, each by more than any stated margin, and it's otherwise too close to tell if one is within that margin. Signs are counted likewise. A percentage is null where the mean size is within the margin. Agreement between methods doesn't show that they're right.", "quantities": [{"quantity": "the least kick that takes it off, in eV", "methods_and_checks": ["Molecular dynamics in r²SCAN in VASP, on few k-points, with each threshold found to within 3%. Where surfaces are compared, each has one site, chosen for its few bonds to the host, and beside a foreign atom if any is. It needn't be the easiest site. A group's atoms all get the same velocity, and the threshold for a recoil of just one of them could be quite different. A sample was searched again in other functionals. Three thresholds in r²SCAN were checked against electron-beam damage. A threshold's largest part is the energy to free an atom, which was checked by 24 elements' cohesive energies, without zero-point or spin–orbit terms. In r²SCAN those are a mean of 0.36 eV (6%) off, and the differences between elements 0.51 eV (25%), of which 94% have the right sign. The three thresholds meet the marks that were set beforehand, but those differences miss theirs, of 20%, so a comparison between elemental solids is rough."], "members": [{"member": "0°", "note": "Its own record lists doubts.", "r²SCAN": 7.97}, {"member": "25°", "note": "After a weaker kick it comes back while moving fast sideways, and might then bounce off. Its own record lists doubts.", "r²SCAN": 10.8}, {"member": "50°", "note": "It probably has to squeeze past another atom. After a weaker kick it comes back while moving fast sideways, and might then bounce off. Its own record lists doubts.", "r²SCAN": 16.8, "PBEsol": 22.1, "RPBE": 16.7}]}, {"quantity": "the frozen removal energy, in eV", "methods_and_checks": ["In VASP, on few k-points. The energy to take the kicked atoms far away with every atom frozen, theirs and the slab's, as single points on the r²SCAN structure. The slab and the free atoms are each neutral, and each the lowest that a few starting spins led to. The other methods start from r²SCAN's electronic states, and only rVV10 has long-range dispersion. Nothing relaxes, so it's more than a desorption energy. It can't be measured."], "members": [{"member": "0°", "note": "Its own record lists doubts.", "r²SCAN": 7.68, "r²SCAN+rVV10": 8.08, "PBEsol": 9.28, "RPBE": 7.13}, {"member": "25°", "note": "Its own record lists doubts.", "r²SCAN": 7.68, "r²SCAN+rVV10": 8.08, "PBEsol": 9.28, "RPBE": 7.13}, {"member": "50°", "note": "Its own record lists doubts.", "r²SCAN": 7.68, "r²SCAN+rVV10": 8.08, "PBEsol": 9.28, "RPBE": 7.13}], "agreement": {"margin": 0.1, "all methods": {"on_each_member's_sign": {"agree": 3, "disagree": 0}, "on_each_pair's_order": {"agree": 0, "disagree": 0, "too_close_to_tell": 3}}, "r²SCAN+rVV10 against r²SCAN": {"on_each_member's_sign": {"agree": 3, "disagree": 0}, "on_each_pair's_order": {"agree": 0, "disagree": 0, "too_close_to_tell": 3}, "mean_difference": 0.4, "mean_absolute_difference_as_percent_of_the_mean_size": 5.2, "mean_absolute_difference_in_changes_between_members_as_percent_of_their_mean_size": null}, "PBEsol against r²SCAN": {"on_each_member's_sign": {"agree": 3, "disagree": 0}, "on_each_pair's_order": {"agree": 0, "disagree": 0, "too_close_to_tell": 3}, "mean_difference": 1.6, "mean_absolute_difference_as_percent_of_the_mean_size": 20.8, "mean_absolute_difference_in_changes_between_members_as_percent_of_their_mean_size": null}, "RPBE against r²SCAN": {"on_each_member's_sign": {"agree": 3, "disagree": 0}, "on_each_pair's_order": {"agree": 0, "disagree": 0, "too_close_to_tell": 3}, "mean_difference": -0.55, "mean_absolute_difference_as_percent_of_the_mean_size": 7.2, "mean_absolute_difference_in_changes_between_members_as_percent_of_their_mean_size": null}}}]}